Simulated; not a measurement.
{"formula": "ScMgPtCu", "space_group": "F-43m", "property": "optical response and colour of a metal", "method": {"name": "r²SCAN", "program": "dft", "known_error": "In our tests on 21 metals, its reflectance near 633 nm missed the measured one by 4 percentage points in the median, but by 19 to 28 in copper, TiN and AuAl₂, and in an earlier test by 38 in VN."}, "notes": ["The spectrum is that of independent particles, without local fields or spin–orbit coupling. The free electrons' damping isn't calculated, but taken as 0.1 eV. The transitions between bands are smeared by 0.1 eV, and their lifetimes, which would smooth peaks and dips, are left out.", "A reflectance is a flat surface's at normal incidence, and the colour is that of its mirror reflection in daylight. They and ε are means over polarisations. The film is free-standing and has that mean ε, and the sunlight is AM1.5G. The sphere is far smaller than the wavelength, and a value for a range is a mean over photon energy.", "r²SCAN puts the filled d bands of Cu too high, so any transitions from them begin too low, in a true metal by some tenths of an eV.", "The lowest plasmon is taken as the first energy at which ε₁ rises through zero with an ε₂ under 2, or under 5 if that zero is sharp. The strongest peak of energy loss can lie far higher. Over 8 eV ε₁ often grazes zero, so the plasmon can be many eV wide, and another zero could have counted. Its energy hasn't been tested against measurement."], "structure": {"cell": {"a": 6.393}, "sites": [["Sc", "4a", 0, 0, 0], ["Mg", "4b", 0.5, 0.5, 0.5], ["Pt", "4c", 0.25, 0.25, 0.25], ["Cu", "4d", 0.75, 0.75, 0.75]], "relaxed_in": "r²SCAN", "starting_structure": "a calculated one from the Alexandria database"}, "values": {"unscreened_plasma_energy_of_free_electrons_eV": 6.22, "lowest_plasmon_eV": 12.87, "interband_onset_eV": null, "reflectance_percent": {"450 nm": 40, "550 nm": 41, "633 nm": 66, "650 nm": 69}, "permittivity_at_633_nm": {"ε1": -6.7, "ε2": 5.4}, "interband_ε2": {"0.5 eV": 68, "0.75 eV": 54, "1 eV": 23, "1.25 eV": 11, "1.5 eV": 7.3, "2 eV": 4.8, "3 eV": 8.3, "5 eV": 7.2}, "plasmonic_quality_−ε1/ε2_at_633_nm": 1.2, "colour_CIELAB": {"L*": 73, "a*": 14, "b*": 7, "C*": 15}, "sunlight_absorbed_by_an_opaque_piece_percent": 32, "daylight_through_a_10_nm_film_percent": 51, "absorption_of_a_small_sphere_in_water_um2_per_um3": {"400 to 700 nm": 29, "700 to 1350 nm": 3.8}, "mean_interband_ε2_from_800_to_2500_nm": 31}, "ground_state": {"method": "r²SCAN", "program": "dft", "energy_above_hull_meV_per_atom": 25, "magnetic_order": "none"}, "notes_on_the_results": {"notes": ["The mean ε₁ first rises through zero at 2.51 eV, but with an ε₂ of 8.2 that is too damped to count as a plasmon. The lowest zero that is sharp, or has little loss, is the plasmon at 12.87 eV.", "Up to 8 eV, the mean ε₂ of the transitions between bands has local peaks of 9.0 at 3.8 eV, 9.0 at 5.4 eV and 5.0 at 7.2 eV. It is already over 1 at 0.3 eV, the lowest energy that is looked at, so no onset is given. A clear window, in which it stays under 1 just above the plasmon, is looked for only where the plasmon lies under 5 eV.", "Between 0.5 and 5 eV, a small sphere of it in water absorbs with its most prominent peak at 2.08 eV, where its cross-section for each volume is 42 μm² per μm³ and ε is −3.8 + 5.3i. By 5 eV that cross-section has risen further, to 52. The sphere's plasmon needs ε₁ near −3.5 and a small ε₂."]}, "run_times": {"this_property": ["r²SCAN single point with independent-particle optics (4 atoms, 1,024 k-points, 61 bands, k·p interpolation between the k-points): 27 s on 4 vCPUs (AMD EPYC)."]}}